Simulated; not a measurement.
{"formula": "CuGeO3", "space_group": "Pmma", "property": "electronic permittivity and Born charges", "method": {"name": "HSE06 perturbation theory, with the ions held, on the structure from r²SCAN+rVV10, in its magnetic order", "program": "our DFT code", "known_error": "In our tests of HSE06 on 15 magnetic insulators, beside four in which it gave no value or didn't finish, the electronic permittivity was typically 6% from the measured one, and no crystal's mean error was much over 10%, except in two compounds of Eu, whose values were 20 and 51% too high."}, "notes": ["The structure's stability wasn't tested in HSE06.", "The remaining notes are on the crystal's structure and ground state.", "Without a U, the gap in r²SCAN+rVV10 of a compound with moments on an open d shell can be several times too narrow.", "r²SCAN+rVV10 can choose the wrong magnetic order, or give one to a crystal that really has none."], "caution": "Some of these results are doubtful; see the notes after them.", "values": {"electronic_permittivity": null, "refractive_index": null, "principal_refractive_indices": null, "birefringence": null, "reflectance_below_the_gap": null, "electronic_polarisability_Å3_per_formula_unit": null, "electronic_permittivity_tensor": null, "born_charges_e": null}, "structure": {"cell": {"a": 8.23, "b": 2.947, "c": 4.819}, "sites": [["Cu", "2a", 0, 0, 0], ["Ge", "2f", 0.25, 0.5, 0.4337], ["O", "2e", 0.25, 0, 0.6403], ["O", "4j", 0.0776, 0.5, 0.2222]], "relaxed_in": "r²SCAN+rVV10", "starting_structure": "a measured one from the Crystallography Open Database"}, "ground_state": {"method": "r²SCAN+rVV10", "program": "our DFT code", "energy_above_hull_meV_per_atom": 61, "magnetic_order": "antiferromagnetic"}, "notes_on_the_results": {"notes": ["The numbers that follow are only as calculated, and are too unsure to count as results. The response to a field didn't converge with the k-points of our usual mesh, and a run on a finer one gave no result.", "Electronic permittivity ε∞, with the ions held: 3.30 along a, 3.86 along b and 3.31 along c, with a mean of 3.49. Well below the gap and above the vibrations, the mean gives a refractive index of 1.867, and the birefringence is 0.148.", "Born charges in e, as means over directions: Cu +1.97 (principal values +1.39, +2.07 and +2.46), Ge +3.37 (principal values +2.88, +3.61 and +3.62), O1 −1.87 (principal values −2.54, −1.66 and −1.42), O2 −1.74 (principal values −2.28, −1.77 and −1.15).", "The remaining notes are on the crystal's structure and ground state.", "An estimate puts this formula's other structure higher. It rests on a stored DFT result in VASP's r²SCAN+rVV10, shifted by a fit to the scale of our DFT code's r²SCAN+rVV10. Only the shift depends on a structure that a learned potential relaxed."]}, "run_times": {"this_property": ["Our DFT code, HSE06 single point (20 atoms, 24 k-points, spin-polarised): 2.6 min on 16 vCPUs (Intel Xeon).", "Our DFT code, HSE06 DFPT permittivity and Born charges with their ground state (20 atoms, 24 k-points, spin-polarised): 40 min on 16 vCPUs (Intel Xeon).", "Our DFT code, HSE06 DFPT permittivity and Born charges with their ground state, unfinished (20 atoms, 90 k-points, spin-polarised): 8.4 h on 16 vCPUs (Intel Xeon).", "Together these used 146 vCPU-hours."]}}